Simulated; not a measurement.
{"formula": "Sr2SiSe4", "space_group": "Ama2", "property": "lattice thermal conductivity", "of": {"temperature_K": 300}, "method": {"name": "the phonons' Boltzmann equation with three-phonon, four-phonon and isotope scattering, and wave-like tunnelling between branches, on forces from r²SCAN+rVV10", "program": "The DFT code, phono3py 4.13 and FourPhonon 1.3, with our own scripts for the force constants", "known_error": "In our test of r²SCAN near 300 K on 44 crystals that are bonded in three dimensions, it lay typically 13% above single crystals' measured values and 50% above polycrystals', and one in ten was off by a factor of 2."}, "notes": ["The crystal is taken as perfectly ordered, and any mixing of its elements on one kind of site, as in a solid solution, would usually lower the conductivity, and greatly if their masses differ widely.", "The conductivity is a mean over directions, for the perfect lattice as it is at 0 K, whether or not that survives to this temperature.", "The force constants were fitted to the forces in 100 randomly displaced supercells, with Born charges found by perturbation theory with r²SCAN.", "The strongest bonds set the cubic forces' share, which says little of a loosely held atom.", "The carriers' medians are weighted by the heat that each mode carries, and that of the free path needn't be the product of the other two. These medians follow whichever modes still carry the heat, so more scattering can raise them.", "Branches are counted from the lowest at each wavevector.", "The phonons' mesh has 630 wavevectors, and a listed mode's share of the heat is that of all its equivalent wavevectors together. The modes nearest Γ also stand for the longer waves that the mesh misses, so their shares, and those of the lowest frequencies, depend on the mesh. The four-phonon rates are sampled at random, so the lifetime and share of a mode that is scattered mostly that way can be far off.", "Tunnelling between branches is in the conductivity, and is left out of the shares of the heat and of the medians.", "An element's sites are numbered in the order in which the structure lists them.", "Wavevectors q are in the reciprocal axes of the conventional cell.", "The remaining notes are on the crystal's structure and ground state.", "The gap in r²SCAN+rVV10 is typically 20 to 30% too narrow, by our tests."], "structure": {"cell": {"a": 10.167, "b": 10.503, "c": 7.4}, "sites": [["Sr", "4a", 0, 0, 0], ["Sr", "4b", 0.25, 0.1908, 0.4417], ["Si", "4b", 0.25, 0.2733, 0.9589], ["Se", "4b", 0.25, 0.0815, 0.8123], ["Se", "4b", 0.25, 0.4267, 0.7387], ["Se", "8c", 0.0653, 0.2844, 0.1328]], "relaxed_in": "r²SCAN+rVV10", "starting_structure": "a calculated one, made by putting other elements into a structure from the Materials Project or the Crystallography Open Database and relaxing it with the learned potential PET-OMat"}, "values": {"conductivity_W_per_m_K": 0.67, "conductivity_by_axis_W_per_m_K": {"a": 0.63, "b": 0.66, "c": 0.72}, "isotopically_pure_conductivity_W_per_m_K": 0.7, "conductivity_in_100_nm_grains_W_per_m_K": 0.59, "conductivity_by_axis_within_one_100_nm_grain_W_per_m_K": {"a": 0.56, "b": 0.58, "c": 0.62}, "frequency_below_which_heat_is_carried_in_100_nm_grains_cm-1": {"50%": 44, "90%": 160}, "percent_of_heat_by_the_lowest_three_branches_in_100_nm_grains": 48, "lattice_thermal_diffusivity_mm2_per_s": 0.49, "isochoric_heat_capacity_MJ_per_m3_K": 1.37, "heat_carriers": {"median_free_path_nm": 7.2, "median_speed_km_per_s": 1.6, "median_lifetime_ps": 4.6, "percent_of_heat_capacity_that_carries_half_the_heat": 0.92}, "frequency_below_which_heat_is_carried_cm-1": {"50%": 33, "90%": 149}, "percent_of_heat_by_frequency_cm-1": {"0 to 20": 21, "20 to 40": 34, "40 to 60": 12, "60 to 80": 9, "80 to 100": 6, "100 to 120": 4, "120 to 140": 3, "140 to 160": 3, "160 to 180": 4, "over 180": 5}, "percent_of_heat_by_branch": {"1": 15, "2": 19, "3": 21, "4": 6, "5": 3, "6": 4, "7 to 42": 32}, "modes_that_carry_the_most_heat": [{"branch": 3, "at": "q = (0, 0, 1/9)", "equivalent_wavevectors": 2, "frequency_cm-1": 20, "speed_km_per_s": 4.0, "lifetime_ps": 23, "percent_of_heat": 4.0}, {"branch": 3, "at": "q = (0, 1/5, 0)", "equivalent_wavevectors": 2, "frequency_cm-1": 21, "speed_km_per_s": 3.3, "lifetime_ps": 18, "percent_of_heat": 3.0}, {"branch": 3, "at": "q = (1/7, 0, 1/9)", "equivalent_wavevectors": 4, "frequency_cm-1": 26, "speed_km_per_s": 3.6, "lifetime_ps": 12, "percent_of_heat": 2.9}, {"branch": 3, "at": "q = (1/7, 1/5, 0)", "equivalent_wavevectors": 4, "frequency_cm-1": 27, "speed_km_per_s": 3.2, "lifetime_ps": 10, "percent_of_heat": 2.4}, {"branch": 3, "at": "q = (1/7, 1/5, 1/9)", "equivalent_wavevectors": 8, "frequency_cm-1": 33, "speed_km_per_s": 3.0, "lifetime_ps": 6.9, "percent_of_heat": 2.3}, {"branch": 1, "at": "q = (1/7, 0, 0)", "equivalent_wavevectors": 2, "frequency_cm-1": 10, "speed_km_per_s": 2.0, "lifetime_ps": 53, "percent_of_heat": 2.2}, {"branch": 3, "at": "q = (0, 1/5, 1/9)", "equivalent_wavevectors": 4, "frequency_cm-1": 29, "speed_km_per_s": 3.4, "lifetime_ps": 7.5, "percent_of_heat": 2.0}, {"branch": 2, "at": "q = (1/7, 1/5, 1/9)", "equivalent_wavevectors": 8, "frequency_cm-1": 20, "speed_km_per_s": 2.0, "lifetime_ps": 13, "percent_of_heat": 1.9}], "heat_capacity_weighted_anharmonic_linewidth_percent_of_frequency": 3.5, "cubic_forces_at_classical_thermal_displacements_percent_of_harmonic": 18, "four_phonon_percent_of_heat_carrying_phonons_scattering": 16, "tunnelling_percent_of_conductivity": 26}, "ground_state": {"method": "r²SCAN+rVV10", "program": "dft", "energy_above_hull_meV_per_atom": 10, "magnetic_order": "none"}, "notes_on_the_results": {"notes": ["The conductivity would be 17% higher without four-phonon scattering, and unchanged in the relaxation-time approximation.", "Our own correction for the longest sound waves, which phono3py's mesh samples poorly, gives 10% of the conductivity.", "The grains' walls are taken to scatter every phonon. The conductivity in grains includes 0.17 W/(m K) of tunnelling, which was calculated again with the walls' scattering added to the modes' widths. The values by axis within one grain include tunnelling.", "Tunnelling isn't calculated again for the mean values without four-phonon scattering and with one isotope of each element, but is held at 0.17 W/(m K).", "By the fitted force constants, the lowest optical mode at Γ is 41 cm⁻¹, with 65% of its kinetic energy on Sr (34% on Sr2 and 31% on Sr1) and 34% on Se (24% on Se3); and the lowest mode of the waves that double the cell, at q = (0, 1/2, 1/2), is 25 cm⁻¹, with 66% of its kinetic energy on Sr (33% on Sr2 and 33% on Sr1) and 34% on Se (19% on Se3). Under 40 cm⁻¹ the fit can be off by tens of cm⁻¹, and can hide a weak instability. A mode can be low because its atoms are heavy, so these shares needn't show which atom is held most loosely.", "A separate calculation of its harmonic spectrum, by frozen waves, found no imaginary mode at its own wavevectors.", "The remaining notes are on the crystal's structure and ground state.", "The crystal lies 10 meV per atom above another structure of this formula, one from our own calculations in space group P2_1."]}, "run_times": {"this_property": ["Drawing of randomly displaced supercells: 1 s on 4 vCPUs (AMD EPYC).", "r²SCAN+rVV10 single point, 104 runs: from 11 s (42 atoms, 6 k-points) to 53 s (70 atoms, 6 k-points) on 16 vCPUs, summing to 36 min.", "r²SCAN DFPT permittivity and Born charges with their ground state (14 atoms, 48 k-points, further k-points of its own for the field's response): 27 s on 16 vCPUs (AMD EPYC).", "phono3py and FourPhonon, phonon Boltzmann transport with three-phonon scattering and randomly sampled four-phonon processes, after a fit of force constants to given forces (14 atoms, 630 three-phonon q-points): 3.7 min on 16 vCPUs (AMD EPYC).", "Together these used 11 vCPU-hours."]}}